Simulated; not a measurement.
{"formula": "BaSnO3", "space_group": "Pm-3m", "property": "the volume at which its energy is least, and the bulk modulus", "method": {"name": "AFQMC on the volume, starting from the crystal as relaxed in r²SCAN", "program": "Our DFT code; VASP 6.6.1", "by_quantity": ["bulk modulus: AFQMC, under hydrostatic pressure; in a supercell of 10 atoms, carried to the infinite crystal by the RPA", "volume: AFQMC; in a supercell of 10 atoms, carried to the infinite crystal by the RPA"], "in_general": "Auxiliary-field quantum Monte Carlo (AFQMC), without a constraint, in a supercell of up to 168 electrons, carried to the infinite crystal by Hartree–Fock and the random-phase approximation (RPA). It takes three volumes, without vibrations. For twelve simple crystals its volumes lay 0.9% above the measurements in Goldzak et al. (2022) on average, and r²SCAN's 1.2%. Its bulk moduli missed by 2% (at most 8%), and r²SCAN's by 3%. Our DFT code does the random walk, with harder atomic datasets than a ground state's, at their own cutoff. VASP gives Hartree–Fock and the RPA. Our own scripts choose the supercells, extrapolate in the basis and the k-mesh, and add the parts.", "caveats": ["Our DFT code calculated the energy by auxiliary-field quantum Monte Carlo (AFQMC) at 12.76, 14.10 and 15.59 Å³ per atom, in a supercell of 10 atoms at one k-point, with a basis made from PBEsol's orbitals. VASP carried it to the infinite crystal by the random-phase approximation (RPA) on Hartree–Fock orbitals.", "The errors are judged from the walk's noise, and from our tests on other crystals against measurements and in larger supercells."]}, "notes": ["Our DFT code calculated the energy by auxiliary-field quantum Monte Carlo (AFQMC) at 12.76, 14.10 and 15.59 Å³ per atom, in a supercell of 10 atoms at one k-point, with a basis made from PBEsol's orbitals. VASP carried it to the infinite crystal by the random-phase approximation (RPA) on Hartree–Fock orbitals.", "The errors are judged from the walk's noise, and from our tests on other crystals against measurements and in larger supercells. The curve's shape is r²SCAN's: the volume takes only its slope from AFQMC, and the bulk modulus its curvature too."], "structure": {"cell": {"a": 4.131}, "sites": [["Ba", "1a", 0, 0, 0], ["Sn", "1b", 0.5, 0.5, 0.5], ["O", "3c", 0, 0.5, 0.5]], "relaxed_in": "r²SCAN", "starting_structure": "a measured one from the Crystallography Open Database"}, "values": {"volume_by_AFQMC_in_Å³_per_atom": 13.92, "correction_by_AFQMC_to_the_volume_in_%": -1.3, "bulk_modulus_by_AFQMC_in_GPa": 164}, "notes_on_the_results": {"notes": ["Volume by AFQMC: 13.92 ± 0.15 Å³ per atom, with the atoms at rest, which is 1.3% smaller than r²SCAN's 14.10. That makes a = 4.113 ± 0.015 Å.", "Bulk modulus by AFQMC: 164 ± 11 GPa, at that volume. On the same path r²SCAN gives 157 GPa, at its own volume.", "From the smallest volume to the largest, AFQMC's energy changes by 23 meV per atom, and r²SCAN's by −13. Of AFQMC's, Hartree–Fock gives 7, the RPA's correlation 68 and the walk −52.", "Found in the same way, and set against r²SCAN's, the volume with Hartree–Fock alone is about 1% smaller, and with the RPA on Hartree–Fock orbitals it is about 3% smaller."], "on_the_method": {"uncertainty_of_the_calculation": {"bulk modulus": "11 GPa", "volume": "0.15 Å³ per atom"}}}, "run_times": {"this_calculation": ["Our DFT code, PBEsol ground state (5 atoms, 3×3×3 k-mesh): 2 s on 4 vCPUs (Intel Xeon).", "Our DFT code, r²SCAN relaxation in a fixed cell, 3 runs (5 atoms, 9×9×9 k-mesh, 1 step): 6 to 12 s each on 4 vCPUs (Intel Xeon), summing to 29 s.", "Our DFT code, free-projection AFQMC energy with its PBEsol orbitals, 3 runs (10 atoms, 1 k-point, 60 correlated electrons, 195 orbitals): from 6.3 min (statistical error of 0.6 meV per atom) to 25 min (statistical error of 1.0 meV per atom) on 32 vCPUs (Intel Xeon), summing to 38 min."]}}